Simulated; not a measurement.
{"formula": "Y2MgPd4Ge3", "space_group": "P-4m2", "property": "electric field gradients and quadrupole couplings", "method": {"name": "r²SCAN", "program": "our DFT code", "known_error": "In our tests on 74 crystals, 83 quadrupole couplings of various elements lay typically 10% from the measured ones, and within 25% four times in five, though small ones can be far off."}, "notes": ["The gradients are for atoms at rest. Vzz is the tensor's principal value of largest size. A coupling is the size of eQVzz/h, for the isotope's tabulated quadrupole moment Q (Stone, IAEA, INDC(NDS)-0833, 2021). A site's number counts its element's sites in the structure's order."], "caution": "Some of these results are doubtful; see the notes after them.", "structure": {"cell": {"a": 4.176, "c": 10.64}, "sites": [["Y", "2g", 0, 0.5, 0.2606], ["Mg", "1a", 0, 0, 0], ["Pd", "1c", 0.5, 0.5, 0.5], ["Pd", "1d", 0, 0, 0.5], ["Pd", "2g", 0, 0.5, 0.8581], ["Ge", "1b", 0.5, 0.5, 0], ["Ge", "2g", 0, 0.5, 0.6323]], "relaxed_in": "r²SCAN", "starting_structure": "a calculated one from the Alexandria database"}, "values": {"sites": {"Y": {"Vzz_1e21_V_per_m2": 3.26, "asymmetry": 0.77}, "Mg": {"Vzz_1e21_V_per_m2": -0.22, "asymmetry": 0.0, "Vzz_axis": "along c", "isotope": "25Mg", "quadrupole_coupling_size_MHz": 1.04, "highest_NQR_line_MHz": 0.312}, "Pd1": {"Vzz_1e21_V_per_m2": 1.2, "asymmetry": 0.0, "isotope": "105Pd", "quadrupole_coupling_size_MHz": 19.2, "highest_NQR_line_MHz": 5.77}, "Pd2": {"Vzz_1e21_V_per_m2": 1.73, "asymmetry": 0.0, "isotope": "105Pd", "quadrupole_coupling_size_MHz": 27.6, "highest_NQR_line_MHz": 8.28}, "Pd3": {"Vzz_1e21_V_per_m2": 7.77, "asymmetry": 0.73, "isotope": "105Pd", "quadrupole_coupling_size_MHz": 124, "highest_NQR_line_MHz": 34.3}, "Ge1": {"Vzz_1e21_V_per_m2": 2.87, "asymmetry": 0.0, "isotope": "73Ge", "quadrupole_coupling_size_MHz": 13.6, "highest_NQR_line_MHz": 2.27}, "Ge2": {"Vzz_1e21_V_per_m2": 1.49, "asymmetry": 0.32, "isotope": "73Ge", "quadrupole_coupling_size_MHz": 7.06, "highest_NQR_line_MHz": 1.17}}}, "ground_state": {"method": "r²SCAN", "program": "our DFT code", "energy_above_hull_meV_per_atom": 63, "magnetic_order": "none"}, "notes_on_the_results": {"notes": ["The gradient at Pd1, Pd2 and Pd3 is what is left of large parts that cancel. In our repeats of gradients over 0.3 × 10²¹ V/m² that passed our other checks, our DFT code's and VASP's sizes differed by over a quarter at 3 of 36 sites of Pd and 12 of 55 of Pt.", "At Y, Pd1, Pd2, Pd3, Ge1 and Ge2, a coarser mesh of k-points may change the gradient by up to a quarter, or by 0.04 × 10²¹ V/m² where it is small."]}, "run_times": {"this_property": ["Our DFT code, r²SCAN single point with electric field gradients (10 atoms, 2,250 k-points): 34 s on 16 vCPUs (AMD EPYC).", "Our DFT code, r²SCAN single point with electric field gradients (10 atoms, 968 k-points): 51 s on 4 vCPUs (AMD EPYC).", "Together these used 12 vCPU-minutes."]}}